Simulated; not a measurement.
{"formula": "TlAgCd2Cl8", "space_group": "P2/m", "property": "refractive index and optical absorption", "method": {"name": "r²SCAN+rVV10 by independent particles, moved to HSE06's gap, without excitons, local fields, phonons or spin–orbit coupling", "program": "dft", "known_error": "In our tests on 54 crystals with direct gaps over 1.2 eV, it missed the refractive index measured below the gap by 3% on average, while Abbe numbers were about a quarter too high, and absorption near the edge was often only half the measured."}, "notes": ["The onsets share the error of HSE06's gap. In our tests on 80 compounds of Cu or Ag, HSE06 missed the measured gap by 0.35 eV on average, and was usually too narrow.", "In our tests on five halides of Tl or Pb, HSE06's gap with the coupling was 0.4 to 1.0 eV narrower than the measured one.", "The remaining notes are on the crystal's structure and ground state.", "r²SCAN+rVV10 puts Cu's and Ag's filled d levels too high, so such a compound's gap is typically 1 to 2 eV too narrow, and can close."], "caution": "Some of these results are doubtful; see the notes after them.", "structure": {"cell": {"a": 5.993, "b": 7.779, "c": 6.391, "beta": 90.41}, "sites": [["Tl", "1a", 0, 0, 0], ["Ag", "1b", 0, 0.5, 0], ["Cd", "2l", 0.5, 0.2556, 0.5], ["Cl", "2m", 0.2565, 0, 0.649], ["Cl", "2n", 0.264, 0.5, 0.6542], ["Cl", "4o", 0.2464, 0.2399, 0.1529]], "relaxed_in": "r²SCAN+rVV10", "starting_structure": "a calculated one from the Alexandria database"}, "values": {"refractive_index_at_long_wavelengths": 2.0, "electronic_permittivity": 3.99, "refractive_index_at_589_nm": 2.13, "refractive_index_at_589_nm_by_polarisation": {"at 16° from a": 2.1, "at 17° from c": 2.14, "along b": 2.15}, "birefringence_at_long_wavelengths": 0.071, "birefringence_at_589_nm": 0.055, "abbe_number": null, "onset_of_direct_absorption_at_1_per_μm_eV": 2.2, "onset_above_band_gap_eV": 0.56, "onset_of_direct_absorption_at_10_per_μm_eV": 3.43, "direct_absorption_at_589_nm_per_μm": 0.19, "efficiency_of_an_ideal_solar_cell_0.5_μm_thick_by_direct_absorption_percent": 11.3}, "ground_state": {"method": "r²SCAN+rVV10", "program": "dft", "energy_above_hull_meV_per_atom": 26, "magnetic_order": "none"}, "notes_on_the_results": {"notes": ["Every transition is moved up by 0.94 eV, which makes the least direct gap 1.80 eV, as in HSE06. The band gap in HSE06 is 1.65 eV, and without phonons nothing is absorbed between the two.", "The transition across r²SCAN+rVV10's least direct gap, at Γ, is forbidden or nearly so: its Kane energy 2|p|²/m is under 0.01 eV. The first transition at that point whose mean Kane energy is 1 eV or more lies 2.03 eV higher.", "Direct absorption that is under 1 per μm, but can still matter in a thick piece, begins at the least direct gap of 1.80 eV.", "Some polarisation reaches 1 per μm at 2.16 eV, and at 2.30 eV all of them do, a spread of 0.13 eV. The first polarisation lies at 25° from c and the last along b, 90° apart.", "Up to 9 eV, the mean ε₂, smoothed by 0.1 eV, has peaks of 0.45 at 2.5 eV, 2.6 at 3.9 eV and 2.5 at 6.5 eV.", "Light of 589 nm lies above the direct gap, so the index there is the real part of a complex one, which we haven't tested and which can change fast with the wavelength. The mean index rises by 0.0162 from 656 to 486 nm, for an Abbe number of 69.9, which doesn't count, since the crystal absorbs at or near those wavelengths.", "Sunlight (AM1.5G) offers 24.1 mA/cm² above the band gap of 1.65 eV, of which a film 500 nm thick on a mirror, with no reflection at its front, absorbs 9.2 by direct transitions. With only the radiative loss of a perfect absorber with that gap, a film's efficiency would be 11.3%. That is as uncertain as the absorption near the edge.", "The shift exceeds the gap that it corrects, so the strength of the absorption near the edge is uncertain. If p, d or f levels of Tl form a band edge, spin–orbit coupling mixes them, which can brighten a weak or forbidden transition, though not one that parity forbids, and can shrink the spread between polarisations."]}, "run_times": {"this_property": ["HSE06 single point with band energies (12 atoms, 54 k-points, bands at 8 k-points): 31 s on 16 vCPUs (Intel Xeon).", "r²SCAN+rVV10 single point with independent-particle optics (12 atoms, 108 k-points, 119 bands, k·p interpolation between the k-points): 39 s on 16 vCPUs (Intel Xeon).", "r²SCAN+rVV10 single point with independent-particle optics (12 atoms, 108 k-points, 1 k-point for the optics, 19 empty bands): 19 s on 16 vCPUs (Intel Xeon).", "Together these used 24 vCPU-minutes."]}}